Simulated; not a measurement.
{"reaction": "Ni(CO)3(py) → Ni(CO)2(py) + CO", "what": "Loss of CO from tricarbonyl(pyridine)nickel as a neutral molecule, in the gas", "ligands": {"CO": "carbonyl", "py": "pyridine"}, "about": "Each species is calculated as one uncharged molecule in vacuum, in its lowest form found, whatever its form in a real solid, liquid or vapour. Molecules are chosen to fill series, and some have never been made.", "series": ["Loss of CO from Ni(CO)3Z (Z neutral) as a neutral molecule, in the gas"], "method": {"program": "The DFT code, in Gaussian basis sets, with all electrons and scalar relativity (X2C).", "structures": "Shapes, conformers and spins were searched with the learned potential OrbMol-v2. The lowest few of each spin were then relaxed in PBE0-D3(BJ), which also gave the harmonic vibrations. That used x2c-TZVPPall on C and H, and the energies' basis on other atoms.", "energies": "Single points on those structures, each with a search for lower electronic states, in x2c-TZVPPall (quadruple zeta from K on) with added diffuse functions, and with no counterpoise correction. Open shells are unrestricted, and so is a singlet where that lowers it. Each species has the spin that is lowest in ωB97M-V, which is the main method. ωB97M(2) is a double hybrid.", "CCSD(T)": "On restricted Hartree–Fock orbitals, in x2c-TZVPPall, plus MP2's change on going to x2c-QZVPPall with added diffuse functions. Hf to Hg instead have cc-pwCVTZ-PP and cc-pwCVQZ-PP, with core potentials. The valence is correlated, with any shells just under it, and the rest is frozen. It isn't extrapolated to a complete basis.", "thermal_terms": "An ideal gas at 1 bar, of rigid rotors with PBE0-D3(BJ)'s unscaled harmonic vibrations. The entropy of modes under about 100 cm⁻¹ is damped by Grimme's formula. Only one conformer counts, so entropies and free energies of floppy molecules are rough. All the methods share these terms, and the spin–orbit shift.", "charges_and_bond_orders": "Intrinsic charges and spin populations come from the DFT code's own form of intrinsic atomic orbitals, and bond orders are Wiberg–Mayer indices in similar orbitals.", "spin_orbit_coupling": "Only degenerate radicals' first-order lowering is counted, from their PBE0 orbitals, or for a free atom from the DFT code's built-in PBE atom."}, "check_against_measurements": "On 25 measured binding enthalpies of neutral ligands (mostly CO on transition metals, and amines and ethers on group 13), ωB97M-V is off by a mean of 13 kJ/mol (12%), and misses the marks that were set beforehand. Its changes between like molecules are 52% off, and 23 of the 27 clear ones have the right sign. The other methods' mean errors are PBE0-D3(BJ) 14% (a miss), r²SCAN-D4 17% (a miss), ωB97M(2) 27% (a miss), CCSD(T) 9.9% on 18. CCSD(T)'s leaves out 2 cases with a free Cu atom or opposed spins, withheld by a rule made after this check showed that such values can be far off.", "check_of_the_search": "Of 139 random reactions that were searched again, with 2.5 times the effort and other random starts, 0 of 263 species and 2 of 32 saddles came out over 4 kJ/mol lower. The largest fall in a barrier was 41 kJ/mol (13%). The reaction enthalpies moved by a mean of 0.1 kJ/mol (0.04%). That leaves out 1 whose repeat hadn't ended.", "doubts": ["Some of these results are doubtful; see the notes after them."], "products_less_reactants": {"enthalpy_at_298_K_kJ_per_mol": {"ωB97M-V": 90.1, "PBE0-D3(BJ)": 107.5, "r²SCAN-D4": 132.4, "ωB97M(2)": 135.9, "CCSD(T)": 120.9}, "agreement": "The 5 values agree on its sign. They span 46 kJ/mol, or 51% of ωB97M-V's.", "its_parts_kJ_per_mol": {"ωB97M-V electronic energy": 95.8, "spin–orbit shift": 0.0, "PBE0-D3(BJ) zero-point energy": -7.9, "heating to 298 K": 2.2}, "PBE0-D3(BJ)_entropy_at_298_K_J_per_mol_K": 136, "ωB97M-V_Gibbs_energy_at_1_bar_kJ_per_mol": {"298 K": 49, "500 K": 21, "700 K": -8}, "D3(BJ)_dispersion's_part_of_PBE0's_value_kJ_per_mol": 9.0}, "the_broken_bond_in_PBE0-D3(BJ)": {"ligand": "CO", "distances_Å": {"Ni–C": 1.782}, "bond_order": 0.7, "relaxed_force_constant_N_per_m": 243, "ligand's_intrinsic_charge_e": -0.24, "ligand's_Bader_charge_e": -0.2, "electronic_energy_to_part_the_unrelaxed_fragments_kJ_per_mol": 176, "their_relaxation_afterwards_kJ_per_mol": {"the rest": -62, "the ligand": -1}}, "ceilings_on_the_rate": {"method": "A rough ceiling, as no path was searched: the equilibrium constant, times the rate at which the two products would rejoin if every collision of hard spheres 5 Å across did so, and at most kT/h. A barrier to rejoining, a change of spin or the need to line up makes the real rate lower, perhaps by powers of ten. It's the forward rate alone, in the high-pressure limit, so a small molecule at a reactor's pressure can be far slower, and a surface far faster. The rates aren't checked against measurements, and an error of 10 kJ/mol changes one 8-fold at 300 °C. The methods share their entropies, whose error can be tenfold too, and isn't in the spread.", "200 °C": {"log10_of_the_rate_per_s": {"ωB97M-V": 7.2, "PBE0-D3(BJ)": 5.3, "r²SCAN-D4": 2.5, "ωB97M(2)": 2.1, "CCSD(T)": 3.8}, "spread_across_methods_in_powers_of_ten": 5.1, "in_ωB97M-V": {"set_by": "the products' parting", "ΔH_kJ_per_mol": 89, "log10_of_the_prefactor_of_exp(−ΔH/RT)_per_s": 17.0}}, "300 °C": {"log10_of_the_rate_per_s": {"ωB97M-V": 8.9, "PBE0-D3(BJ)": 7.3, "r²SCAN-D4": 5.1, "ωB97M(2)": 4.7, "CCSD(T)": 6.1}, "spread_across_methods_in_powers_of_ten": 4.2, "in_ωB97M-V": {"set_by": "the products' parting", "ΔH_kJ_per_mol": 88, "log10_of_the_prefactor_of_exp(−ΔH/RT)_per_s": 16.9}}, "400 °C": {"log10_of_the_rate_per_s": {"ωB97M-V": 10.1, "PBE0-D3(BJ)": 8.8, "r²SCAN-D4": 6.8, "ωB97M(2)": 6.6, "CCSD(T)": 7.7}, "spread_across_methods_in_powers_of_ten": 3.6, "in_ωB97M-V": {"set_by": "the products' parting", "ΔH_kJ_per_mol": 87, "log10_of_the_prefactor_of_exp(−ΔH/RT)_per_s": 16.8}}}, "species": [{"species": "Ni(CO)3(py)", "name": "tricarbonyl(pyridine)nickel", "formula": "C8H5NNiO3", "spin": "singlet", "starts_relaxed": {"by the learned potential": 24, "by DFT, until clearly higher": 1}, "in_PBE0-D3(BJ)": {"bonds_to_the_centre": [{"ligand": "CO", "count": 3, "distances_Å": {"Ni–C": 1.779}, "bond_order": 0.71, "relaxed_force_constant_N_per_m": 246, "ligand's_intrinsic_charge_e": -0.25}, {"ligand": "py", "count": 1, "distances_Å": {"Ni–N": 2.058}, "bond_order": 0.18, "relaxed_force_constant_N_per_m": 95, "ligand's_intrinsic_charge_e": 0.09}], "angles_degrees": {"C–Ni–C": [111, 112], "C–Ni–N": [106, 107, 108]}, "centre's_charge_e": {"intrinsic": 0.65, "Bader": 0.51}, "dipole_moment_D": 6.11, "highest_filled_level_eV": -6.46, "orbital_gap_eV": 4.73, "zero_point_energy_kJ_per_mol": 302.1, "entropy_at_298_K_J_per_mol_K": 494, "strongest_harmonic_infrared_bands_[cm⁻¹,km/mol]": [[478, 108], [717, 49], [1489, 26], [2094, 2389], [2167, 284]], "atoms_Å": "Ni 0.000 0.000 0.000; C 0.803 -0.930 -1.287; O 1.331 -1.465 -2.143; C -1.334 0.977 -0.651; O -2.141 1.639 -1.110; C 1.148 0.993 0.933; O 1.894 1.664 1.472; C -0.071 -2.416 1.716; C -0.541 -3.359 2.611; C -1.818 -3.214 3.125; C -2.572 -2.126 2.721; C -2.023 -1.230 1.822; N -0.792 -1.365 1.321; H 0.923 -2.495 1.293; H 0.090 -4.191 2.894; H -2.218 -3.935 3.828; H -3.575 -1.964 3.092; H -2.583 -0.367 1.484"}}, {"species": "Ni(CO)2(py)", "name": "dicarbonyl(pyridine)nickel", "formula": "C7H5NNiO2", "spin": "singlet", "starts_relaxed": {"by the learned potential": 24, "by DFT, until clearly higher": 2}, "in_PBE0-D3(BJ)": {"bonds_to_the_centre": [{"ligand": "CO", "count": 2, "distances_Å": {"Ni–C": 1.741}, "bond_order": 0.88, "relaxed_force_constant_N_per_m": 294, "ligand's_intrinsic_charge_e": -0.27}, {"ligand": "py", "count": 1, "distances_Å": {"Ni–N": 1.984}, "bond_order": 0.23, "relaxed_force_constant_N_per_m": 123, "ligand's_intrinsic_charge_e": 0.09}], "angles_degrees": {"C–Ni–C": [121], "C–Ni–N": [120]}, "centre's_charge_e": {"intrinsic": 0.44, "Bader": 0.45}, "dipole_moment_D": 7.1, "highest_filled_level_eV": -5.95, "orbital_gap_eV": 3.96, "zero_point_energy_kJ_per_mol": 280.8, "entropy_at_298_K_J_per_mol_K": 433, "strongest_harmonic_infrared_bands_[cm⁻¹,km/mol]": [[527, 60], [718, 56], [1487, 25], [2056, 1557], [2126, 571]], "atoms_Å": "Ni 0.000 0.000 0.000; C -0.648 0.920 -1.329; O -0.961 1.543 -2.238; C 1.721 -0.160 0.210; O 2.865 -0.199 0.249; C -2.561 -0.741 1.169; C -3.454 -1.334 2.041; C -2.963 -2.107 3.079; C -1.591 -2.256 3.202; C -0.767 -1.628 2.287; N -1.234 -0.878 1.281; H -2.903 -0.131 0.343; H -4.517 -1.187 1.901; H -3.636 -2.585 3.780; H -1.157 -2.850 3.994; H 0.309 -1.716 2.348"}}, {"species": "CO", "name": "carbon monoxide", "formula": "CO", "smiles": "[C-]#[O+]", "spin": "singlet"}], "notes_on_the_results": {"doubts": ["ωB97M-V's reaction energy is 31 kJ/mol below CCSD(T)'s 127 (both electronic), so the main value is unsure."]}, "run_times": ["search over shapes, conformers and spins, with the learned potential OrbMol-v2, 3 runs (2 to 18 atoms): 11 to 52 s each on 4 vCPUs (AMD EPYC, Intel Xeon).", "PBE0-D3(BJ) relaxations and vibrations, in the DFT code, 2 runs (16 to 18 atoms): 406 to 414 s each on 8 vCPUs (AMD EPYC).", "single points in four functionals, with PBE0's charges and bond orders, in the DFT code, 2 runs (16 to 18 atoms): 155 to 190 s each on 8 vCPUs (AMD EPYC).", "PBE0-D3(BJ) relaxations and vibrations, in the DFT code (2 atoms): 6 s on 4 vCPUs (AMD EPYC).", "single points in four functionals, with PBE0's charges and bond orders, in the DFT code (2 atoms): 9 s on 4 vCPUs (AMD EPYC).", "CCSD(T) in a triple-zeta basis, and MP2 in a quadruple-zeta one, in the DFT code (18 atoms): 50 s on one H200.", "CCSD(T) in a triple-zeta basis, and MP2 in a quadruple-zeta one, in the DFT code (16 atoms): 1,550 s on 16 vCPUs (AMD EPYC).", "CCSD(T) in a triple-zeta basis, and MP2 in a quadruple-zeta one, in the DFT code (2 atoms): 3 s on 4 vCPUs (AMD EPYC).", "PBE0-D3(BJ) single points of the two unrelaxed fragments, in the DFT code (16 atoms): 29 s on 8 vCPUs (AMD EPYC)."]}